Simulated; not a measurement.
{"formula": "La5Sn3", "space_group": "P6_3/mcm", "property": "Mössbauer parameters", "of": {"nucleus": "119Sn"}, "method": {"name": "r²SCAN", "program": "dft", "known_error": "In our tests its isomer shifts missed 27 measured ones by 0.12 mm/s on average, and its splittings were typically a quarter off, and too large for tin(II)."}, "notes": ["The parameters are for atoms at rest. Velocities are for the γ ray of 23.87 keV. The splitting has the sign of eQVzz, for the excited level's tabulated quadrupole moment Q of −132 mb (Stone, IAEA, INDC(NDS)-0833, 2021).", "The hyperfine field rests on the calculated magnetic order, leaves out its orbital and dipolar parts, and isn't given as a value. At Sb in Pd₂MnSb it was 15% too large (Phys. Rev. C 13, OSTI 7362589).", "The isomer shift is against CaSnO₃ or SnO₂, from the density at the nucleus by a straight line that is fitted to the measured shifts of 27 sites. How well it ranks similar crystals hasn't been tested.", "Spin–orbit coupling is left out, which can move the gradients at and beside Sn. In our tests it moved some heavy elements' by next to nothing, and Bi's in Bi₂Se₃ by over half.", "The gradients are those of the magnetic state, whose order, uneven filling of the orbitals or slight distortion can give a site a gradient or an asymmetry that the structure's symmetry forbids.", "The remaining notes are on the crystal's structure and ground state.", "r²SCAN can give a metal moments that are too large, or that the real one lacks, and can choose the wrong order."], "structure": {"cell": {"a": 9.624, "c": 6.936}, "sites": [["La", "4d", "1/3", "2/3", 0], ["La", "6g", 0.2619, 0, 0.25], ["Sn", "6g", 0.6167, 0, 0.25]], "relaxed_in": "r²SCAN", "starting_structure": "a calculated one from the Materials Project"}, "values": {"sites": {"Sn": {"isomer_shift_mm_per_s": 1.88, "quadrupole_splitting_mm_per_s": -0.71, "Vzz_1e21_V_per_m2": 8.42, "asymmetry": 0.31, "Vzz_axis": "along c", "contact_hyperfine_field_T": null}}}, "ground_state": {"method": "r²SCAN", "program": "dft", "energy_above_hull_meV_per_atom": 0, "magnetic_order": "ferromagnetic"}, "notes_on_the_results": {"notes": ["At Sn the calculation gives a contact hyperfine field of −7.7 T, counted as positive along the crystal's net spin moment.", "By Löwdin's projections, Sn's valence shell holds 1.40 s and 3.18 p electrons, of which the p orbital along the axis of Vzz holds 1.03 electrons, and the two across it 1.08 each on average. These counts move charge from anions to cations, so they compare only between sites with like neighbours, and to about 0.03 electron. In our tests an imbalance of under 0.2 electron followed the gradient poorly. In a few test crystals an s electron was worth about +3.6 mm/s of shift, and a p electron −0.4."]}, "run_times": {"this_property": ["r²SCAN single point with electric field gradients, 2 runs (16 atoms, spin-polarised): 40 s (175 k-points) and 61 s (441 k-points) on 16 vCPUs (AMD EPYC).", "r²SCAN single point (16 atoms, 200 k-points, spin-polarised): 56 s on 16 vCPUs (AMD EPYC).", "Together these used 42 vCPU-minutes."]}}